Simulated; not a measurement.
{"material": "amorphous SiO₂/largely crystalline HfO₂ with an oxide layer of 50% Dy and 50% Gd", "family": "dipole layers between amorphous silica and largely crystalline hafnia", "design": {"dopant": "Dy", "codopant": "Gd", "share": 50}, "added_cations_1e14_per_cm2": {"Dy": 3.63, "Gd": 3.63}, "method": "Learned potentials made this structure. NEP89 quenched the two films, and PET-MAD relaxed them, and then, with every mass set to 25 u, melted the middle of the stack at 5000 K, held it at 3200 K for 4.5 ps, cooled it to 1400 K in 9 ps and then to 100 K, and relaxed it. r²SCAN in VASP at 420 eV (PAW, Γ point, dipole correction) then relaxed it for up to 12 steps, towards 0.12 eV/Å. Atoms tagged 0 stayed where the potentials put them, and those tagged 2 moved as one body. A threshold shift is the vacuum step of a blank, which is the same stack with a layer of HfO₂, less this stack's. The learned potential is poor for open 4f shells, so it melted Y in place of Dy, and only the DFT relaxation tells the two apart. There Dy is trivalent, with its 4f electrons held in the core, so their levels are left out of the gap. The learned potential is poor for open 4f shells, so it melted Y in place of Gd, and only the DFT relaxation tells the two apart. There Gd is trivalent, with its 4f electrons held in the core, so their levels are left out of the gap. Our DFT code has no PAW file of Eu, Gd or Yb with 4f in the core, so VASP calculated these cells. The undoped ones are our DFT code's.", "check_against_measurements": "This method missed its check: for six elements, differences between mean shifts were 0.32 V off, where 0.25 was allowed and predicting no change gives 0.44. That supports a large change's direction, and not its size. The other quantities are unchecked. Measured with Dy alone, in other stacks: about −0.25 V from a 1 nm cap, of which an unknown share reached the interface (Van Elshocht et al., Journal of Vacuum Science and Technology B 27, 209, 2009). Measured with Gd alone, in other stacks: about −0.35 V from a cap of unknown dose, though +0.11 V without the gate's silicon overlayer (Caraveo-Frescas et al., Applied Physics Letters, 2012).", "limits": "There is no silicon channel, gate metal or fixed charge, and the layer was put at the interface by hand. The potentials have no explicit long-range electrostatics. PET-MAD's energies favour large dipoles more than r²SCAN's do, so it probably exaggerates differences between layers. The slab's free faces can set its gap. The melt's height is fixed by an assumed volume for each oxide, which the added thickness mostly repeats.", "note": "This is one small glass. Its step scatters from glass to glass by 0.6 to 1.2 V, depending on the layer, so only the mean of many is a prediction. A state's shares are of its weight inside VASP's PAW spheres, and another division would give other shares.", "caution": "Some of these results are doubtful; see the notes after them.", "zero_of_the_shifts": "The blank only adds HfO₂ to HfO₂, which should shift nothing, yet its vacuum step lies 0.26 ± 0.05 V from that of the stack with no layer, for an unknown cause. So the zero of these shifts is unsure by about that much, and those from the blank were mostly more negative than the measured ones.", "threshold_shift_of_all_cells_V": {"mean": -0.397, "standard_error": 0.07, "cells": 128, "mean_from_the_stack_with_no_layer": -0.133}, "r2SCAN": {"vacuum_step_hafnia_less_silica_eV": -1.058, "slab_gap_eV": 4.45, "highest_filled_state_shares": {"Si": 0.0, "O": 0.94, "Hf": 0.05, "Gd": 0.01, "Dy": 0.01}, "lowest_empty_state_shares": {"Si": 0.01, "O": 0.18, "Hf": 0.54, "Gd": 0.2, "Dy": 0.06}, "threshold_shift_V": -1.034, "largest_force_left_eV_per_angstrom": 0.948, "dopants": {"Dy": {"effective_coordination_number": 5.31, "oxygen_bond_angstrom": 2.267, "share_of_its_oxygens_on_Si": 0.48, "share_of_its_oxygens_on_Hf": 0.43}, "Gd": {"effective_coordination_number": 4.8, "oxygen_bond_angstrom": 2.278, "share_of_its_oxygens_on_Si": 0.5, "share_of_its_oxygens_on_Hf": 0.5}}, "Si_O_Si_bridges": 42, "oxygens_on_one_Si": 12, "O_O_bonds": 0}, "structure_from_the_learned_potentials": {"cell_angstrom": [10.5, 10.5, 29.0], "elements": "Si O Si Si Si O O O O Si O O Si O O O O O Si O O Si O O Si Si O Si O Si O O O O Si O O Si O Si O O O Si Si O Si Si Si O Si O O O Si O O O O O O O O Si O O O O O Si O O O Hf Hf Hf Hf Hf Hf O Hf O Hf O O O O O Hf Hf O O O O Hf O O O Hf O O O O O Hf O O O O Hf Hf Hf Hf O O O O O O O O Hf O Hf O O O Hf O O O O Hf O O O O Hf O Hf O O Hf O Gd Gd Gd O O O Dy O O O O O Gd O Dy O Dy O Dy O", "tags": "11110110001110111110001100100110001001000111100100111100011001000011011112122121111121212221122221111212121121221211221111211221112211222222122211111111111111111111", "positions_angstrom": [[9.323, 8.419, 11.237], [9.722, 9.942, 11.447], [4.434, 7.973, 9.692], [1.177, 7.228, 9.726], [8.864, 7.868, 6.308], [9.731, 1.736, 12.62], [2.042, 7.662, 10.997], [5.533, 2.681, 6.645], [7.373, 4.471, 6.005], [2.384, 2.802, 8.861], [5.316, 1.341, 13.278], [9.383, 4.234, 10.278], [5.234, 4.378, 11.584], [10.433, 10.126, 8.536], [3.672, 9.392, 9.475], [8.946, 1.291, 9.812], [7.783, 8.247, 10.619], [3.19, 1.609, 9.617], [7.4, 7.5, 9.156], [9.747, 3.645, 5.356], [7.304, 3.575, 8.449], [9.928, 2.061, 5.736], [4.703, 7.721, 11.265], [2.684, 5.511, 13.843], [4.35, 5.27, 8.765], [6.373, 3.944, 7.155], [10.134, 7.643, 10.12], [0.784, 9.171, 7.524], [3.167, 4.187, 8.646], [2.374, 4.195, 12.886], [1.022, 4.514, 11.988], [6.188, 0.344, 5.626], [8.029, 0.079, 7.472], [1.421, 7.861, 8.209], [0.505, 4.373, 10.452], [2.064, 2.247, 7.397], [4.922, 0.519, 7.979], [6.026, 1.435, 11.796], [10.311, 8.581, 6.387], [8.949, 4.845, 6.138], [3.718, 6.763, 8.844], [1.054, 5.619, 9.59], [9.251, 7.74, 12.721], [8.468, 4.609, 8.995], [4.244, 0.405, 9.432], [1.906, 10.106, 6.84], [2.13, 1.106, 6.264], [9.024, 0.921, 11.427], [5.07, 1.144, 6.479], [5.334, 5.141, 7.496], [5.886, 1.668, 14.873], [1.368, 0.879, 15.777], [5.215, 0.549, 10.719], [7.661, 5.942, 9.461], [7.746, 10.481, 5.866], [3.649, 1.097, 5.68], [9.071, 6.394, 5.633], [5.207, 5.02, 10.099], [5.92, 5.369, 12.633], [9.815, 1.931, 7.365], [0.899, 1.515, 5.265], [6.086, 2.994, 11.419], [9.45, 4.824, 7.695], [9.256, 0.728, 8.304], [8.181, 7.773, 7.793], [7.981, 8.925, 5.426], [3.674, 4.029, 11.909], [7.469, 0.741, 11.89], [8.751, 1.072, 5.149], [9.095, 8.143, 14.355], [5.901, 8.015, 8.959], [1.093, 3.03, 9.778], [5.068, 6.939, 16.475], [6.981, 9.081, 23.422], [5.409, 7.271, 18.408], [8.731, 6.497, 22.323], [5.228, 1.246, 22.321], [3.505, 4.866, 19.681], [5.228, 6.495, 22.324], [8.972, 3.678, 19.602], [7.047, 4.759, 19.737], [5.242, 0.942, 20.17], [8.624, 2.214, 18.226], [1.939, 4.103, 16.362], [1.727, 10.376, 23.792], [1.495, 7.244, 16.333], [10.484, 5.089, 21.844], [1.679, 6.232, 20.207], [10.48, 9.084, 23.423], [1.728, 6.496, 22.328], [10.476, 10.338, 21.839], [1.662, 0.958, 20.148], [1.685, 3.783, 19.386], [3.477, 10.333, 21.837], [10.48, 3.832, 23.425], [6.98, 2.358, 22.033], [1.727, 2.682, 23.848], [5.315, 6.152, 20.144], [8.723, 7.535, 18.58], [3.548, 1.251, 18.172], [8.783, 6.226, 20.218], [8.731, 7.933, 23.85], [6.926, 0.954, 18.125], [5.228, 10.374, 23.793], [6.906, 10.116, 19.633], [10.48, 7.614, 22.033], [9.684, 3.024, 16.592], [3.434, 6.48, 18.414], [8.727, 10.375, 23.797], [3.285, 10.263, 19.56], [8.73, 1.246, 22.322], [3.48, 9.082, 23.421], [10.456, 10.198, 19.694], [1.729, 7.936, 23.851], [5.248, 3.642, 20.126], [7.151, 6.155, 18.293], [6.981, 10.332, 21.837], [3.478, 7.608, 22.035], [8.649, 8.958, 19.958], [5.051, 0.408, 15.55], [4.935, 8.062, 13.855], [5.265, 2.321, 18.586], [10.479, 2.366, 22.03], [1.323, 9.254, 15.946], [5.018, 9.019, 19.404], [6.98, 7.608, 22.034], [8.726, 5.124, 23.794], [1.661, 7.536, 18.454], [8.642, 0.992, 20.121], [1.684, 8.938, 19.939], [5.229, 2.682, 23.847], [3.476, 5.081, 21.841], [0.078, 4.888, 19.829], [4.093, 3.919, 17.946], [6.977, 5.082, 21.839], [3.478, 2.359, 22.034], [5.227, 5.123, 23.797], [3.478, 3.83, 23.424], [8.731, 2.683, 23.85], [1.726, 1.248, 22.319], [7.058, 8.646, 17.911], [5.23, 7.933, 23.848], [6.98, 3.83, 23.422], [1.729, 5.125, 23.804], [0.229, 5.351, 16.084], [3.056, 7.61, 12.91], [9.653, 1.442, 14.775], [10.319, 1.012, 18.166], [9.969, 9.455, 14.876], [7.517, 8.505, 14.367], [6.47, 7.415, 12.552], [4.996, 2.965, 15.314], [2.577, 9.278, 17.628], [2.43, 9.351, 14.304], [10.368, 8.723, 18.041], [6.934, 3.458, 18.155], [5.803, 8.831, 15.625], [2.177, 2.818, 13.686], [3.916, 4.876, 15.947], [10.401, 6.082, 18.171], [3.111, 1.055, 14.418], [9.413, 6.815, 15.181], [1.639, 2.293, 17.648], [7.478, 1.576, 15.005]]}, "structure_after_r2SCAN": {"cell_angstrom": [10.5, 10.5, 29.0], "elements": "Si O Si Si Si O O O O Si O O Si O O O O O Si O O Si O O Si Si O Si O Si O O O O Si O O Si O Si O O O Si Si O Si Si Si O Si O O O Si O O O O O O O O Si O O O O O Si O O O Hf Hf Hf Hf Hf Hf O Hf O Hf O O O O O Hf Hf O O O O Hf O O O Hf O O O O O Hf O O O O Hf Hf Hf Hf O O O O O O O O Hf O Hf O O O Hf O O O O Hf O O O O Hf O Hf O O Hf O Gd Gd Gd O O O Dy O O O O O Gd O Dy O Dy O Dy O", "tags": "11110110001110111110001100100110001001000111100100111100011001000011011112122121111121212221122221111212121121221211221111211221112211222222122211111111111111111111", "positions_angstrom": [[9.195, 8.301, 11.302], [9.56, 9.831, 11.565], [4.417, 8.013, 9.605], [1.13, 7.206, 9.72], [8.864, 7.868, 6.308], [9.758, 1.67, 12.568], [2.045, 7.622, 10.948], [5.533, 2.681, 6.645], [7.373, 4.471, 6.005], [2.384, 2.802, 8.861], [5.266, 1.21, 13.211], [9.312, 4.209, 10.27], [5.112, 4.432, 11.571], [10.433, 10.126, 8.536], [3.642, 9.429, 9.461], [8.947, 1.241, 9.816], [7.69, 8.224, 10.603], [3.166, 1.609, 9.635], [7.344, 7.512, 9.117], [9.747, 3.645, 5.356], [7.304, 3.575, 8.449], [9.928, 2.061, 5.736], [4.71, 7.714, 11.141], [2.587, 5.235, 13.678], [4.35, 5.27, 8.765], [6.373, 3.944, 7.155], [10.097, 7.616, 10.193], [0.784, 9.171, 7.524], [3.167, 4.187, 8.646], [2.319, 3.949, 12.706], [0.895, 4.339, 11.966], [6.188, 0.344, 5.626], [8.029, 0.079, 7.472], [1.421, 7.861, 8.209], [0.43, 4.317, 10.415], [2.064, 2.247, 7.397], [4.922, 0.519, 7.979], [6.005, 1.484, 11.781], [10.311, 8.581, 6.387], [8.949, 4.845, 6.138], [3.718, 6.763, 8.844], [0.989, 5.595, 9.605], [8.961, 7.533, 12.753], [8.441, 4.628, 8.98], [4.236, 0.43, 9.419], [1.906, 10.106, 6.84], [2.13, 1.106, 6.264], [9.009, 0.874, 11.412], [5.07, 1.144, 6.479], [5.334, 5.141, 7.496], [5.699, 1.772, 14.769], [1.241, 0.543, 15.31], [5.264, 0.622, 10.646], [7.63, 5.959, 9.425], [7.746, 10.481, 5.866], [3.649, 1.097, 5.68], [9.071, 6.394, 5.633], [5.248, 5.014, 10.068], [5.535, 5.551, 12.642], [9.815, 1.931, 7.365], [0.899, 1.515, 5.265], [6.034, 3.082, 11.571], [9.45, 4.824, 7.695], [9.256, 0.728, 8.304], [8.181, 7.773, 7.793], [7.981, 8.925, 5.426], [3.541, 4.008, 11.632], [7.456, 0.814, 11.895], [8.751, 1.072, 5.149], [8.731, 7.972, 14.389], [5.871, 8.068, 8.843], [1.042, 3.01, 9.705], [4.642, 6.914, 15.893], [6.55, 8.495, 22.79], [5.011, 6.804, 17.817], [8.3, 5.911, 21.691], [4.798, 0.659, 21.688], [3.1, 4.282, 19.091], [4.798, 5.909, 21.692], [8.527, 3.14, 18.992], [6.6, 4.216, 19.107], [4.864, 0.392, 19.586], [8.186, 1.674, 17.616], [1.588, 3.813, 15.863], [1.297, 9.79, 23.159], [1.097, 6.872, 15.726], [10.053, 4.502, 21.212], [1.283, 5.689, 19.576], [10.049, 8.498, 22.79], [1.298, 5.909, 21.695], [10.046, 9.752, 21.206], [1.21, 0.388, 19.55], [1.254, 3.24, 18.939], [3.047, 9.747, 21.204], [10.049, 3.246, 22.792], [6.55, 1.772, 21.4], [1.296, 2.096, 23.216], [4.86, 5.614, 19.536], [8.36, 6.982, 17.85], [3.096, 0.649, 17.697], [8.366, 5.689, 19.551], [8.3, 7.347, 23.218], [6.496, 0.301, 17.522], [4.798, 9.788, 23.161], [6.558, 9.538, 19.082], [10.05, 7.028, 21.4], [9.512, 2.743, 16.235], [3.073, 5.82, 17.696], [8.297, 9.788, 23.165], [2.868, 9.686, 19.03], [8.3, 0.66, 21.69], [3.049, 8.495, 22.789], [10.049, 9.664, 19.049], [1.299, 7.349, 23.219], [4.812, 3.106, 19.485], [6.681, 5.619, 17.664], [6.551, 9.745, 21.205], [3.048, 7.022, 21.403], [8.307, 8.399, 19.288], [4.6, 0.744, 15.541], [4.759, 8.698, 13.57], [4.819, 1.697, 17.988], [10.048, 1.78, 21.398], [1.066, 8.901, 15.587], [4.647, 8.491, 18.856], [6.55, 7.022, 21.401], [8.296, 4.538, 23.162], [1.287, 6.977, 17.891], [8.229, 0.456, 19.479], [1.281, 8.367, 19.367], [4.799, 2.096, 23.215], [3.045, 4.495, 21.209], [-0.383, 4.346, 19.196], [3.515, 3.193, 17.383], [6.546, 4.496, 21.207], [3.048, 1.773, 21.401], [4.797, 4.537, 23.164], [3.047, 3.244, 22.792], [8.3, 2.096, 23.218], [1.296, 0.661, 21.687], [6.682, 8.131, 17.408], [4.799, 7.347, 23.215], [6.549, 3.244, 22.79], [1.299, 4.539, 23.171], [-0.126, 4.907, 15.396], [3.115, 7.335, 12.821], [9.495, 1.11, 14.65], [9.852, 0.442, 17.436], [9.718, 9.21, 14.72], [7.26, 8.584, 14.32], [6.314, 7.565, 12.527], [5.163, 3.294, 14.901], [2.344, 8.693, 17.16], [2.053, 8.986, 13.905], [10.073, 8.202, 17.487], [6.489, 2.853, 17.598], [5.54, 9.057, 15.589], [2.292, 2.49, 13.344], [3.613, 4.673, 15.647], [10.057, 5.552, 17.546], [2.97, 0.564, 13.896], [8.727, 6.714, 15.396], [1.388, 1.983, 17.108], [7.241, 1.306, 15.099]]}, "notes_on_the_results": {"known_limit": "Where our DFT code holds a lanthanide's 4f shell in the core, it uses pslibrary's PAW files with an added f projector. That projector was set by agreement with VASP, so a repeat in VASP isn't wholly independent. "}, "run_times": ["melt and quench of 2 cells with the learned potential PET-MAD, 64 runs (164 atoms): 2,118 to 5,476 s each on 4 vCPUs (AMD EPYC, Intel Xeon).", "r²SCAN relaxation in VASP, 128 runs (164 atoms): 1,031 to 5,583 s each on 16 vCPUs (AMD EPYC, Intel Xeon).", "HSE06 single point in VASP, 4 runs (164 atoms): 1,487 to 2,239 s each on 16 vCPUs (AMD EPYC)."]}